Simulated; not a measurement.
{"formula": "PtHg", "space_group": "P4/mmm", "property": "the elastic constants, and the bulk, shear and Young's moduli, in a hybrid", "method": {"name": "small strains in a hybrid, starting from the crystal as relaxed in r²SCAN0", "program": "dft", "run_in": "r²SCAN0", "as_run": ["The DFT code strained the relaxed crystal in r²SCAN0. Its stresses are corrected for a coarse k-mesh by runs of r²SCAN. r²SCAN has next to no gap there, so that correction is rough. With unscreened exchange a metal's shear constants may be further off."], "in_general": "The crystal is strained slightly along each independent direction, in the hybrid that relaxed it and its own magnetic order. Each cell's atoms are relaxed on a coarse k-mesh, and r²SCAN's change of stress on a fine one corrects for that, except in a magnetic or correlated insulator, or where a strain nearly closes r²SCAN's gap. The moduli are Hill's means at 0 K. The DFT code relaxes the crystal and each strained cell's atoms, and gives the stresses. Our own scripts combine them and fit the constants.", "caveats": ["Those differ slightly, which adds to the error of any difference between the runs, and can by itself fail a check."]}, "caution": "Some of these results are doubtful; see the notes after them.", "structure": {"cell": {"a": 2.991, "c": 3.872}, "sites": [["Pt", "1a", 0, 0, 0], ["Hg", "1d", 0.5, 0.5, 0.5]], "relaxed_in": "r²SCAN0", "starting_structure": "a measured one from the Crystallography Open Database"}, "values": {"bulk_modulus_in_GPa": 172, "shear_modulus_in_GPa": 44, "Young's_modulus_in_GPa": 123}, "notes_on_the_results": {"notes": ["The DFT code strained the relaxed crystal in r²SCAN0. Its stresses are corrected for a coarse k-mesh by runs of r²SCAN. r²SCAN has next to no gap there, so that correction is rough. With unscreened exchange a metal's shear constants may be further off.", "Elastic constants in GPa (atoms relaxed under strains of about 2%, x along a and y in the plane of a and b): C₁₁ = 253, C₁₂ = 119, C₁₃ = 144, C₃₃ = 229, C₄₄ = 48.2, C₆₆ = 26.3.", "A polycrystal, by Hill's mean: bulk modulus 172 GPa, shear modulus 44.4 GPa, Young's modulus 123 GPa, Poisson's ratio 0.38.", "With 1,944 k-points on the coarse mesh in place of 1,372, the bulk and shear moduli are 171 and 40.3 GPa, and single strains' stiffnesses move by up to 21%.", "Held at the hybrid's lattice and not its own, and with its atoms relaxed, r²SCAN gives a bulk modulus of 179 GPa and a shear modulus of 40.8 GPa."], "on_the_method": {"caveats": ["With 1,944 k-points on the coarse mesh in place of 1,372, the bulk and shear moduli are 171 and 40.3 GPa, and single strains' stiffnesses move by up to 21%."]}}, "run_times": {"this_calculation": ["r²SCAN relaxation in a fixed cell for the elastic constants, 5 runs (2 atoms, 15,309 k-points, 1 step): 7 to 25 s each on 16 vCPUs, summing to 75 s.", "r²SCAN0 relaxation in a fixed cell for the elastic constants, 4 runs (2 atoms, 1,372 k-points, 1 step): 74 s to 2.4 min each on 16 vCPUs, summing to 6.8 min.", "r²SCAN single point for the elastic constants, 8 runs (2 atoms): from 5 s (1,372 k-points) to 7 s (1,944 k-points) on 4 vCPUs, summing to 46 s.", "r²SCAN single point for the elastic constants, 2 runs (2 atoms, 15,309 k-points): 9 to 30 s each on 16 vCPUs.", "r²SCAN single point for the elastic constants, 2 runs (2 atoms, 15,309 k-points): 19 to 20 s each on 4 vCPUs (AMD EPYC).", "r²SCAN0 single point for the elastic constants, 4 runs (2 atoms, 1,944 k-points): 67 s to 2.0 min each on 16 vCPUs, summing to 6.7 min.", "Together these used 4.2 vCPU-hours."]}}